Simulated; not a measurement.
{"formula": "ZnCo2O4", "space_group": "Fd-3m", "property": "the optical frequencies, with the atoms that move in each", "method": {"name": "lattice dynamics at Γ, starting from the crystal as relaxed in PBE+D3", "program": "our DFT code", "run_in": "PBE+D3", "as_run": ["Our DFT code calculated the vibrations at Γ by perturbation theory in PBE+D3, for the relaxed crystal."], "in_general": "The harmonic frequencies at the zone centre of the primitive cell are calculated in the ground state's own method and magnetic order, for a metal or an insulator. They leave out the longitudinal shift, anharmonicity and the rest of the zone, so they can't show that a crystal is stable. Against 15 or more crystals' measurements, r²SCAN's and HSE06's highest frequency was typically 2 or 3% off, more if soft. Our DFT code gives the force constants, or VASP the forces on displaced atoms, from which our own scripts take them. The scripts impose the crystal's symmetry and the acoustic sum rule, and find the modes."}, "notes": ["Our DFT code calculated the vibrations at Γ by perturbation theory in PBE+D3, for the relaxed crystal."], "structure": {"origin_choice": 2, "cell": {"a": 8.105}, "sites": [["Zn", "8a", 0.125, 0.125, 0.125], ["Co", "16d", 0.5, 0.5, 0.5], ["O", "32e", 0.2645, 0.2645, 0.2645]], "relaxed_in": "PBE+D3", "starting_structure": "a calculated one from the Materials Project"}, "values": {"lowest_optical_vibration_at_Γ_in_cm⁻¹": 175, "highest_vibration_at_Γ_without_the_longitudinal_shift_in_cm⁻¹": 689}, "notes_on_the_results": {"notes": ["Optical vibrations at Γ in cm⁻¹, each with the element that has the largest share of its kinetic energy: 175 (×3, 94% Zn), 195 (×3, 64% Zn), 235 (×3, 76% Co), 361 (×2, 97% Co), 379 (×3, 84% Co), 436 (×3, 100% O), 462 (×2, 100% O), 466 (100% Co), 504 (×3, 76% O), 505 (×3, 97% O), 514 (×2, 97% O), 564 (×3, 68% O), 599 (×3, 98% O), 628 (×3, 88% O), 668 (100% O), 689 (100% O). In a polar crystal these are the transverse frequencies.", "Each element's frequency in cm⁻¹, if one of its atoms moved in every primitive cell, all in step, with the other atoms held, as a root mean square over sites and directions: Zn 208, Co 367 and O 524. The root mean square of all the frequencies at Γ, with the three acoustic ones as zero, is 449 cm⁻¹."]}, "run_times": {"this_calculation": ["Our DFT code, PBE+D3 DFPT Γ-point phonons with their ground state (14 atoms, 7×7×7 k-mesh): 61 s on 16 vCPUs (AMD EPYC)."]}}